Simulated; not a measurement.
{"formula": "K2BaPuF8", "space_group": "I-4m2", "property": "relaxed structure and formation energy", "method": {"name": "r²SCAN", "program": "dft", "known_error": "On compounds of Pa to Cm in our tests, with or without rVV10, it missed over 50 measured formation enthalpies by 0.07 to 0.08 eV per atom and 147 volumes by 2.2% on average."}, "notes": ["A learned potential took the relaxation's first steps, and DFT finished it. No distortion of lower symmetry was looked for, except any that an order of spins or orbitals brings, so the crystal may be unstable against one.", "The values with spin–orbit coupling rest on a further run, with no atom moved and the spins started along c. All the others leave it out. With Pa to Cm we haven't tested the coupling's effect on the formation energy against measurement, and it can differ much between functionals and between programs.", "The hull is built from a list of measured and predicted phases of these elements, in the same method. Most of those were relaxed by a learned potential and then loosely by DFT, which in a few left the potential's cell as it was.", "In our tests the cohesive energies of Th to Cm missed by up to 1 eV per atom.", "The density takes Pu's mass number as 244.", "A label such as K1 counts that element's sites, in the structure's order.", "The formation energy is relative to bcc K, bcc Ba, distorted δ-Pu (not its usual form, antiferromagnetic in r²SCAN, unlike the real metal) and F₂ molecules.", "Our list of phases has no other structure of this formula, so none was compared.", "A partly filled 5f shell has several states in r²SCAN, and a calculation can end in one that is up to 0.1 eV per atom above the lowest, with another gap and another ranking of the magnetic orders.", "The moments on plutonium are the spins alone, without the orbital moment, which opposes the spin and is usually as large or larger. The real moments on plutonium, and their order, may be quite different, or they may vanish.", "Plutonium has no stable isotope, so this crystal is radioactive.", "With spin–orbit coupling a gap in r²SCAN is usually too narrow, so it needn't be nearer the real one than the gap without.", "r²SCAN can choose the wrong magnetic order, or give one to a crystal that really has none."], "caution": "Some of these results are doubtful; see the notes after them.", "values": {"formation_energy_eV_per_atom": -3.741, "energy_above_hull_meV_per_atom": 6, "cohesive_energy_eV_per_atom": 4.91, "band_gap_eV": 1.65, "gap_is_direct": false, "least_direct_gap_eV": 1.66, "density_g_per_cm3": 4.85, "volume_Å3_per_atom": 17.46, "magnetic_order": "ferromagnetic", "kind_of_order_is_decided_in_this_method": false, "net_moment_μB_per_formula_unit": 4.0, "formation_energy_with_spin_orbit_eV_per_atom": -3.753, "band_gap_with_spin_orbit_eV": 1.53, "dimensions_of_bonding": 3, "is_polar": false, "nearest_neighbours_Å": {"Pu–F": 2.28, "Ba–F": 2.65, "K–F": 2.68}, "neighbours": {"K1": "8 F at 2.68 Å [distorted KF₈ cube]", "K2": "8 F at 2.72 Å [distorted KF₈ cube]", "Ba": "8 F at 2.65 Å [distorted BaF₈ cube]", "Pu": "8 F at 2.28 Å [PuF₈ cube]", "F": "1 Pu at 2.28 Å, 1 Ba at 2.65 Å and 2 K at 2.68 and 2.72 Å"}, "lowest_mixture_of_other_formulas": [{"formula": "K2PuF6", "space_group": "Immm", "share_of_atoms": 0.75, "formation_energy_eV_per_atom": -3.601, "structure_is_by_analogy": true}, {"formula": "BaF2", "space_group": "Fm-3m", "share_of_atoms": 0.25, "formation_energy_eV_per_atom": -4.183, "structure_is_from": "the Materials Project"}], "energy_above_that_mixture_meV_per_atom": 6}, "structure": {"cell": {"a": 5.964, "c": 11.778}, "sites": [["K", "2a", 0, 0, 0], ["K", "2c", 0, 0.5, 0.25], ["Ba", "2b", 0, 0, 0.5], ["Pu", "2d", 0, 0.5, 0.75], ["F", "16j", 0.217, 0.2792, 0.6367]], "relaxed_in": "r²SCAN", "before_relaxation": {"source": "a calculated one from the Alexandria database", "space_group": "I-4m2", "cell": {"a": 6.063, "c": 11.854}, "sites": [["K", "2a", 0, 0, 0], ["K", "2c", 0, 0.5, 0.25], ["Ba", "2b", 0, 0, 0.5], ["Pu", "2d", 0, 0.5, 0.75], ["F", "16j", 0.2153, 0.2799, 0.6371]]}}, "notes_on_the_results": {"notes": ["The lowest orders that were compared lie within 1 meV per magnetic atom of each other, so in this method the crystal would order only below about 10 K, if at all, unless other pairs of spins couple more strongly.", "Through its 8 F, Ba shares edges with 4 Pu. Through its 8 F, Pu shares edges with 4 Ba. That count leaves out K.", "The magnetic order is undecided, since the lowest states are too close to rank with confidence.", "The band gap is indirect, from Γ to the zone-boundary point k = (0.5, 0, 0.5). Both edges of the gap belong to the majority spin. The least direct gap within one spin lies at a point near k = (0.37, 0, 0). r²SCAN puts the filled 5f levels of plutonium too high and the empty ones too low, so the real gap may be much wider than r²SCAN's, as it was by 1.5 to 2 eV in our tests of three dioxides. Here k is in the reciprocal axes of the conventional cell.", "A run with spin–orbit coupling can settle in several states, so it was started both afresh and from the saved density of a run without the coupling. The start from the density gives the values with the coupling, since it ended 196 meV per Pu atom below the fresh start, which had a gap of 0.63 eV. These starts can't rule out a still lower state. Each run that read the density was on the DFT code, and its time includes a repeat of the run that saved it."]}, "run_times": {"relaxation_and_ground_state": ["The learned potential PET-OMat, first guess at the structure, which DFT may not use (12 atoms): 8 s on 4 vCPUs (AMD EPYC).", "r²SCAN single point, 7 runs (spin-polarised): from 27 s (12 atoms, 75 k-points, light settings) to 98 s (12 atoms, 200 k-points) on 4 vCPUs (Intel Xeon), summing to 6.1 min.", "r²SCAN single point, 2 runs (24 atoms, spin-polarised): 36 s (32 k-points, light settings) and 57 s (100 k-points) on 16 vCPUs (Intel Xeon).", "r²SCAN relaxation (12 atoms, 75 k-points, spin-polarised, 5 steps): 47 s on 16 vCPUs (Intel Xeon).", "r²SCAN single point with band energies, 2 runs (12 atoms, 200 k-points, spin-polarised): 35 s (bands at 51 k-points) and 37 s (bands at 21 k-points) on 16 vCPUs (Intel Xeon).", "r²SCAN single point with band energies (12 atoms, 32 k-points, bands at 15 k-points, spin-polarised): 66 s on 4 vCPUs (Intel Xeon).", "r²SCAN+SOC single point with band energies, 2 runs (12 atoms, 32 k-points): 49 s (bands at 15 k-points) and 3.6 min (with a search for the band edges over many further k-points) on 16 vCPUs (Intel Xeon).", "r²SCAN+SOC single point with band energies, 2 runs (12 atoms, 32 k-points): 2.0 min (bands at 15 k-points) and 9.9 min (with a search for the band edges over many further k-points) on 4 vCPUs (Intel Xeon).", "Together these used 3.4 vCPU-hours."]}}